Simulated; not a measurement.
{"formula": "In3SnO6", "space_group": "R-3", "property": "vacancy", "of": {"defect": "O vacancy", "charge": 0}, "method": {"name": "r²SCAN supercell, relaxed in a fixed cell", "program": "dft", "known_error": "In 25 pure metals the vacancy's energy was 0.3 eV from the measured one on average and up to 1.1 eV off, and O's in twelve oxides 0.8 eV and up to 1.9; no alloy or metallic compound was checked, and of magnetic compounds only two oxides, whose O vacancies were 0.3 and 0.9 eV too high."}, "notes": ["An element's sites are numbered in the order in which the structure lists them.", "The values leave out spin–orbit coupling."], "values": {"formation_energy_with_its_atom_put_in_its_element_eV": null, "element_as": null, "change_of_net_moment_muB": null}, "structure": {"cell": {"a": 9.21, "c": 11.027}, "sites": [["In", "18f", 0.0396, 0.2645, 0.2116], ["Sn", "3a", 0, 0, 0], ["Sn", "3b", 0, 0, 0.5], ["O", "18f", 0.0256, 0.1854, 0.8778], ["O", "18f", 0.0274, 0.2102, 0.404]], "relaxed_in": "r²SCAN", "starting_structure": "a calculated one from the Alexandria database"}, "ground_state": {"method": "r²SCAN", "program": "dft", "energy_above_hull_meV_per_atom": 107, "magnetic_order": "none"}, "notes_on_the_results": {"notes": ["Its energy isn't settled. It seems to shift the Fermi level of so small a supercell, which can make its energy far too high. In a supercell of 80 atoms that repeats every 11.0 Å, the calculation gave 2.52 eV for the vacancy on O2, against O₂ molecules. A lone vacancy's energy in this crystal may be very different, so nothing here counts as a value. A learned potential (PET-OMat) gave DFT its first guess."]}, "run_times": {"this_property": ["The learned potential PET-OMat, relaxations of a supercell with a vacancy (79 atoms, 2 defect positions): 77 s on 16 vCPUs (AMD EPYC).", "r²SCAN relaxation in a fixed cell, 7 runs (3×3×3 k-mesh): from 90 s (80 atoms, 5 steps) to 3.2 min (79 atoms, 11 steps) on 16 vCPUs (AMD EPYC), summing to 17 min.", "r²SCAN single point, 2 runs (20 atoms): 14 s (108 k-points) and 34 s (640 k-points) on 4 vCPUs.", "r²SCAN single point, 3 runs (79 atoms): from 52 s (3×3×3 k-mesh) to 6.3 min (160 k-points) on 16 vCPUs, summing to 8.3 min.", "Together these used 7.3 vCPU-hours.", "Its runs, timed or not, include those on the perfect crystal, but not any shared ones behind its element's energy."]}}